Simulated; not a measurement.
{"material": "amorphous Hf₅₆La₃₅Si₉ oxide", "nominal_atomic_percent": {"Hf": 19.82, "La": 12.39, "O": 64.6, "Si": 3.19}, "how_its_cells_were_made": "The learned potential PET-MAD-S 1.6 cooled 6 melts of about 98 atoms (starting temperature 4300 to 4500 K) at 95 to 99 K/ps, with its pressure corrected to DFT's, to 45% of their starting temperature, and then to 300 K in a few ps. VASP, in r²SCAN+rVV10 without spin, then relaxed each glass's atoms and volume at 0 K. Springs kept the hot anions from pairing. So fast a quench leaves more disorder than a real glass has, and the composition may really crystallise or unmix.", "cells": 6, "density": {"method": "The volume that VASP's r²SCAN+rVV10 gave after the learned potential's quench.", "known_error": "It was 4% from the measured density (root mean square) in 45 oxide glasses and dense films.", "g_per_cm3": 7.67}, "thermal_conductivity": {"method": "Calculated by the harmonic theory of Allen and Feldman, in r²SCAN+rVV10 without spin, by our plane-wave PAW DFT code. That relaxed each cell's atoms again at its volume, to 0.003 eV/Å, and found its force constants by perturbation theory, at 500 eV and Γ. They were interpolated to 4×4×4 wavevectors, with the long-ranged forces of the Born charges. A mode's diffusivity sums its couplings to the others by the heat flux, and we gave that sum's delta function a Gaussian's standard deviation of 1 to 1.1 meV, which is four spacings of the lower half of the modes. The modes have Bose–Einstein statistics, and the structure is frozen at every temperature. Anharmonicity, the long free paths of sound waves, any electrons' heat and a film's interfaces are left out.", "known_error": "It usually reads low, and it failed its check on films. For about 55 bulk oxide glasses at room temperature, it gave a median 0.8 of the measured value, and 0.65 to 1.1 for eight in ten. About a quarter of those were measured as diffusivities, which we multiplied by our own heat capacities. For 19 oxide and nitride films the median was 0.8 too, but that range was 0.5 to 1.6, and it predicted the changes between one laboratory's films no better than assuming none. In–Zn and In–Ga–Zn oxides read 0.45 to 0.75, and no oxide of Hf or Zr could be checked. Other temperatures are nearly unchecked, and the cold values can be much lower still, as Si₃N₄'s was at 100 K.", "numerical_tests": "In tests on three to fourteen oxide cells each, other k-points, a higher cutoff or HSE06 moved the value at 300 K by under 2%. Twice the atoms moved Al₂O₃'s by 2%, and SiO₂'s by −1 ± 8%. VASP's force constants, with our own sum, agreed within 3% in two cells.", "cautions": ["Some of these results are doubtful; see the notes after them."], "at_300_k_w_per_m_k": 0.745, "its_standard_error_over_the_cells": 0.007, "by_cell_at_300_k_w_per_m_k": {"1": 0.755, "2": 0.737, "3": 0.739, "4": 0.754, "5": 0.766, "6": 0.721}, "thermal_diffusivity_at_300_k_mm2_per_s": 0.321, "by_temperature_w_per_m_k": {"100 K": 0.397, "150 K": 0.532, "200 K": 0.63, "250 K": 0.698, "300 K": 0.745, "400 K": 0.804, "500 K": 0.835, "600 K": 0.854}, "notes_on_the_results": {"cautions": ["In cells 4 and 5, some interpolated modes away from Γ are imaginary, and are left out."]}}, "minimum_thermal_conductivity": {"method": "Cahill and Pohl's formula, for comparison, with the speeds of sound from Voigt's averages of VASP's r²SCAN+rVV10 elastic constants. For those a learned potential proposed how the ions follow a strain.", "known_error": "For about 75 oxides and nitrides, the value at 300 K was a median 1.0 times the measured one, and 0.7 to 1.6 for eight in ten. Such cells' Young's moduli average about a fifth under the measured ones, so the speeds are probably a tenth low.", "longitudinal_and_transverse_speeds_km_per_s": [4.5, 2.26], "at_300_k_w_per_m_k": 0.8, "at_high_temperature_w_per_m_k": 0.87}, "thermodynamics": {"method": "Our harmonic sums over the same r²SCAN+rVV10 modes of our DFT code, at constant volume.", "known_error": "They weren't checked against measurements. They leave out anharmonicity, expansion, the glass transition and the configurational entropy.", "heat_capacity_j_per_g_k": {"100 K": 0.138, "150 K": 0.199, "200 K": 0.244, "250 K": 0.278, "300 K": 0.302, "400 K": 0.334, "500 K": 0.351, "600 K": 0.362}, "vibrational_entropy_at_300_k_j_per_k_and_mole_of_atoms": 22.0, "zero_point_energy_mev_per_atom": 64.7}, "vibrations": {"method": "Our sums over the same harmonic r²SCAN+rVV10 modes and Allen–Feldman diffusivities of our DFT code, with the cells pooled. A participation ratio is 1 where all atoms share a mode's energy equally.", "known_error": "They weren't checked against measurements. In four cells of various glasses, VASP's wavenumbers agreed within about 5 cm⁻¹ (root mean square). So small a cell describes the lowest band poorly, and overstates a localised mode's participation ratio.", "columns": ["per cent of the modes", "their mean diffusivity in mm²/s", "per cent of the conductivity at 300 K", "their mean participation ratio at Γ", "per cent of the infrared intensity at Γ, by the Born charges of every cell"], "by_wavenumber_per_cm": {"0 to 100": [12.5, 0.499, 24.9, 0.23, 1.8], "100 to 200": [20.6, 0.34, 27.1, 0.31, 8.2], "200 to 300": [15.4, 0.25, 13.8, 0.36, 21.0], "300 to 400": [13.8, 0.296, 13.0, 0.32, 25.8], "400 to 500": [12.7, 0.296, 10.5, 0.3, 16.6], "500 to 600": [11.1, 0.278, 7.2, 0.29, 11.5], "600 to 700": [5.7, 0.242, 2.7, 0.22, 4.5], "700 to 800": [3.9, 0.115, 0.7, 0.12, 2.7], "800 to 900": [1.9, 0.033, 0.1, 0.04, 2.7], "900 to 1000": [1.9, 0.048, 0.1, 0.04, 4.3], "1000 to 1100": [0.4, 0.056, 0.0, 0.03, 0.7]}}, "dielectric_response": {"method": "Perturbation theory in r²SCAN+rVV10 by our DFT code, on a shifted 2×2×2 mesh, with the ions' part from the harmonic modes at Γ. One soft mode can dominate that part in a cell, so these are medians over every cell.", "known_error": "These weren't themselves checked against measurements. In 356 oxide cells both constants were a median 2% above those of a method in VASP, whose static constant erred by about 25% against measured oxides. That one was 1.6 to 1.8 times too high for five of nine films with much La or Zr, and only 0.4 to 0.6 of the four highest measured constants, those of Nb₂O₅, SrTa₂O₆, LaLuO₃ and a bismuth borate.", "electronic_dielectric_constant": 4.11, "static_dielectric_constant": 23.5, "mean_born_charges_e": {"Hf": 4.85, "La": 4.2, "O": -2.46, "Si": 3.4}}, "run_times": ["r²SCAN+rVV10 relaxation, perturbation theory with a field and Allen–Feldman sums in our DFT code, 6 runs (96 to 99 atoms): 682 to 790 s each on 16 vCPUs (AMD EPYC)."]}